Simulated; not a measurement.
{"formula": "HfPdSi", "space_group": "P-62m", "property": "plasma frequency and Fermi velocity", "method": {"name": "r²SCAN", "program": "The DFT code and BoltzTraP2 26.3.1", "known_error": "In our tests on 28 metals, its plasma frequencies missed the measured ones by 13% in the median and were mostly too high, most of all in the magnets Fe and FeSn, at 1.7 and 2.6 times the measured."}, "notes": ["BoltzTraP2 interpolated the bands from 312 irreducible k-points. The sums over the Fermi surface are at 300 K, without spin–orbit coupling. The plasma frequency is Drude's, unscreened. All electrons are taken to have one mean free path λ, which isn't calculated. Correlations that make electrons heavier are left out."], "structure": {"cell": {"a": 6.587, "c": 3.856}, "sites": [["Hf", "3f", 0.415, 0, 0], ["Pd", "3g", 0.7444, 0, 0.5], ["Si", "1a", 0, 0, 0], ["Si", "2d", "1/3", "2/3", 0.5]], "relaxed_in": "r²SCAN", "starting_structure": "a calculated one from the Open Quantum Materials Database"}, "values": {"plasma_frequency_eV": 1.52, "rms_fermi_velocity_1e5_m_per_s": 1.82, "resistivity_times_mean_free_path_1e-16_ohm_m2": 48.4, "lowest_plasma_frequency_eV": 1.27, "highest_plasma_frequency_eV": 1.93, "resistivity_times_mean_free_path_along_best_axis_1e-16_ohm_m2": 34.3, "resistivity_times_mean_free_path_along_worst_axis_1e-16_ohm_m2": 60.9}, "ground_state": {"method": "r²SCAN", "program": "dft", "energy_above_hull_meV_per_atom": 50, "magnetic_order": "none"}, "notes_on_the_results": {"notes": ["The plasma frequency is 1.27 eV in the ab plane and 1.93 along c, with a root mean square of 1.52. On their own k-mesh, these sums have 0.43 states per eV and atom at the Fermi level.", "The resistivity times λ is 60.9 × 10⁻¹⁶ Ω m² in the ab plane and 34.3 along c, with a harmonic mean of 48.4.", "The remaining notes are on the crystal's structure and ground state.", "The crystal lies 50 meV per atom above another structure of this formula, a measured one (COD 1522279) in space group Pnma."]}, "run_times": {"this_property": ["r²SCAN single point with band energies, 2 runs (9 atoms, 360 k-points): 42 s (bands at 56 k-points) and 61 s (bands at 126 k-points) on 4 vCPUs (Intel Xeon).", "r²SCAN single point with band energies, 3 runs (9 atoms, 360 k-points): from 12 s to 36 s (both of those: bands at 320 k-points) on 16 vCPUs, summing to 79 s.", "BoltzTraP2, band interpolation and Boltzmann transport, 3 runs (9 atoms): from 3 s (5 bands, 56 irreducible k-points) to 4 s (6 bands, 312 irreducible k-points) on 4 vCPUs (AMD EPYC), summing to 10 s.", "Together these used 29 vCPU-minutes."]}}